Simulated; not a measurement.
{"material": "amorphous Ge₁₄S₆₇Se₁₉", "nominal_atomic_percent": {"Ge": 14.0, "S": 67.0, "Se": 19.0}, "how_its_cells_were_made": "A learned potential (a NEP) cooled 6 melts of about 100 atoms (starting temperature 1200 K) at 0.7 K/ps, under 0.3 GPa, and another, PET-MAD, annealed them. VASP, in r²SCAN+rVV10 without spin, then relaxed each glass's atoms and volume at 0 K. The melts were cooled under a load, which was chosen to bring six trial glasses near their measured densities. So fast a quench leaves more disorder than a real glass has, and the composition may really crystallise or unmix.", "cell": "Number 4 of 6. One cell's values scatter about the glass's.", "atoms_in_the_cell": {"Ge": 14, "S": 67, "Se": 19}, "structure": {"method": "A learned potential's quench, last relaxed in r²SCAN+rVV10 by our DFT code.", "cubic_cell_side_angstrom": 14.258, "positions_angstrom": {"Ge": [[8.37, 12.16, 11.37], [1.3, 6.36, 8.6], [6.07, 2.81, 7.86], [2.16, 7.62, 0.66], [7.49, 7.32, 10.82], [10.98, 3.44, 2.27], [8.72, 9.73, 3.88], [4.85, 5.92, 9.12], [10.78, 3.13, 13.26], [10.11, 9.95, 6.44], [9.72, 9.3, 12.79], [4.07, 9.13, 3.03], [13.01, 8.84, 7.45], [8.32, 0.46, 9.14]], "S": [[2.77, 11.16, 5.21], [12.51, 1.47, 10.84], [1.93, 8.66, 2.64], [9.45, 13.83, 4.27], [13.43, 6.92, 2.13], [3.12, 7.3, 9.47], [8.66, 3.21, 12.49], [2.39, 5.43, 12.41], [8.3, 6.1, 3.8], [1.82, 7.98, 6.01], [13.7, 12.51, 2.03], [11.08, 4.77, 0.47], [0.8, 4.43, 9.63], [0.26, 6.36, 0.49], [7.63, 12.86, 8.11], [9.33, 3.42, 8.2], [0.31, 1.54, 10.99], [13.69, 11.67, 13.02], [11.78, 3.34, 11.24], [10.24, 6.14, 11.94], [10.77, 10.5, 4.38], [0.56, 5.25, 11.52], [11.36, 7.79, 12.45], [14.04, 7.92, 9.2], [5.4, 1.22, 6.43], [5.06, 8.21, 4.83], [11.42, 1.21, 0.03], [13.98, 3.17, 6.33], [6.41, 5.64, 3.16], [6.01, 2.84, 0.38], [1.02, 1.79, 6.97], [7.7, 8.32, 12.81], [10.96, 8.05, 7.21], [2.08, 1.33, 3.82], [4.21, 4.02, 8.17], [13.58, 5.3, 3.45], [12.43, 1.8, 1.74], [6.61, 8.61, 9.2], [13.86, 11.64, 3.83], [8.49, 13.36, 0.22], [6.36, 7.04, 7.87], [12.78, 11.12, 7.53], [11.65, 4.82, 3.93], [4.38, 13.71, 14.19], [1.89, 8.81, 12.97], [9.35, 14.12, 11.03], [9.01, 1.54, 4.48], [13.06, 0.08, 5.78], [12.36, 1.93, 5.48], [2.33, 1.07, 1.84], [3.79, 8.96, 12.22], [5.06, 6.17, 4.63], [6.66, 1.83, 9.77], [7.8, 3.93, 6.93], [1.64, 5.96, 6.43], [7.57, 11.3, 2.76], [7.45, 11.99, 13.41], [7.99, 9.46, 5.98], [9.46, 6.5, 10.08], [9.98, 10.63, 11.04], [0.95, 0.59, 12.69], [1.28, 12.48, 4.8], [9.82, 1.45, 7.81], [4.19, 6.66, 0.73], [4.24, 11.27, 3.73], [4.35, 0.34, 1.71], [10.78, 11.52, 7.89]], "Se": [[4.42, 11.05, 12.36], [6.53, 12.03, 9.86], [7.42, 12.81, 4.33], [0.25, 10.9, 0.63], [5.24, 8.63, 1.02], [7.5, 4.34, 14.0], [4.3, 11.45, 0.45], [1.14, 12.73, 12.1], [13.9, 0.26, 7.86], [3.12, 3.21, 4.41], [14.08, 8.58, 5.35], [5.91, 5.59, 11.21], [10.3, 10.21, 0.68], [10.56, 12.48, 0.28], [8.93, 7.78, 2.51], [4.48, 2.56, 13.06], [5.34, 2.47, 4.6], [2.59, 3.71, 13.84], [8.76, 2.6, 2.52]]}}, "density": {"method": "The volume that VASP's r²SCAN+rVV10 gave after the learned potential's quench.", "known_error": "It was about 4% under the measured density in 32 chalcogenide glasses and films.", "g_per_cm3": 2.67}, "thermal_conductivity": {"method": "Calculated by the harmonic theory of Allen and Feldman, in r²SCAN+rVV10 without spin, by our plane-wave PAW DFT code. That relaxed the cell's atoms again at its volume, to 0.003 eV/Å, and found its force constants by perturbation theory, at 300 eV and Γ. They were interpolated to 4×4×4 wavevectors, with the long-ranged forces of the Born charges. A mode's diffusivity sums its couplings to the others by the heat flux, and we gave that sum's delta function a Gaussian's standard deviation of 0.57 meV, which is four spacings of the lower half of the modes. The modes have Bose–Einstein statistics, and the structure is frozen at every temperature. Anharmonicity, the long free paths of sound waves, any electrons' heat and a film's interfaces are left out.", "known_error": "It usually reads low, and it failed its check on changes. For about 35 chalcogenide glasses and films at room temperature, it gave a median of about 0.75 of the measured value, and 0.6 to 1.15 for eight in ten. Most bulk selenides read about 0.7, as did Ge₂Sb₂Te₅, the best-measured film, while one laboratory's films and two Te-rich glasses mostly read high. It followed the changes among bulk Ge–Ga–Se glasses, but among like tellurides it did worse than assuming none. Other temperatures are unchecked, and many such glasses soften or crystallise below 600 K.", "at_300_k_w_per_m_k": 0.144, "along_x_y_and_z_at_300_k_w_per_m_k": [0.13, 0.175, 0.128], "by_temperature_w_per_m_k": {"100 K": 0.128, "150 K": 0.136, "200 K": 0.141, "250 K": 0.143, "300 K": 0.144, "400 K": 0.146, "500 K": 0.147, "600 K": 0.147}}, "dielectric_response": {"method": "Perturbation theory in r²SCAN+rVV10 by our DFT code, on one shifted k-point, with the ions' part from the harmonic modes at Γ. One soft mode can dominate that part in a cell.", "known_error": "These weren't checked against measurements, and defect levels in a quenched cell's gap can inflate them. In 99 chalcogenide cells the electronic constant was a median 6% above that of a method in VASP, and the static one 9%.", "electronic_dielectric_constant": 4.78, "static_dielectric_constant": 5.66, "mean_born_charges_e": {"Ge": 2.37, "S": -0.47, "Se": -0.1}}, "run_times": ["r²SCAN+rVV10 relaxation, perturbation theory with a field and Allen–Feldman sums in our DFT code (100 atoms): 718 s on 16 vCPUs (AMD EPYC)."]}